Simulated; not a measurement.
{"formula": "BaV2O6", "space_group": "C2/m", "property": "infrared spectrum", "method": {"name": "r²SCAN, from the harmonic vibrations at Γ and the Born charges", "program": "dft", "known_error": "In our tests of r²SCAN on 200 measured infrared and Raman lines of 41 crystals, half of the frequencies were within 1.6% and nine in ten within 7%, soft ones worst, but no intensity was compared with a measurement."}, "notes": ["By symmetry, the optical modes are 8Ag + 4Bg, seen in Raman spectra alone; and 4Au + 8Bu, seen in infrared spectra alone.", "Only a few kinds of bond are examined in naming a mode's motion, so it may also stretch others.", "The lines are at their harmonic, transverse frequencies. Stability away from Γ wasn't calculated. Intensities are areas, averaged over directions and for a mole of the formula as it's written. A relative one has the largest as 100, and is null where symmetry forbids the line. Brackets give the direction of the field that is absorbed. Only the main shares of the kinetic energy are given.", "The remaining notes are on the crystal's structure and ground state.", "In our tests on thirteen oxides of pentavalent V, the gap in r²SCAN was from 13% narrower than the measured one to 30% wider, and more often wider."], "structure": {"cell": {"a": 11.027, "b": 3.754, "c": 7.477, "beta": 102.52}, "sites": [["Ba", "2a", 0, 0, 0], ["V", "4i", 0.2341, 0, 0.6564], ["O", "4i", 0.0984, 0, 0.7062], ["O", "4i", 0.2485, 0, 0.4015], ["O", "4i", 0.3436, 0, 0.8507]], "relaxed_in": "r²SCAN", "starting_structure": "a guess, made by putting other elements into another crystal's structure, and relaxing or resizing it with learned potentials"}, "values": {"infrared_active_lines": 12, "strongest_line_cm-1": 836, "its_intensity_km_per_mol": 1997, "total_intensity_km_per_mol": 8715, "highest_polar_longitudinal_frequency_cm-1": 1040, "lines": [{"frequency_cm-1": 60, "symmetry": "Bu (⊥ b)", "relative_intensity": 2, "raman_active": false, "kinetic_energy": "O 67%, Ba 24%"}, {"frequency_cm-1": 90, "symmetry": "Au (∥ b)", "relative_intensity": 0, "raman_active": false, "kinetic_energy": "Ba 53%, V 34%"}, {"frequency_cm-1": 117, "symmetry": "Ag", "relative_intensity": null, "raman_active": true, "kinetic_energy": "O 63%, V 37%"}, {"frequency_cm-1": 120, "symmetry": "Bu (⊥ b)", "relative_intensity": 8, "raman_active": false, "kinetic_energy": "Ba 58%, O 23%, V 19%"}, {"frequency_cm-1": 124, "symmetry": "Bg", "relative_intensity": null, "raman_active": true, "kinetic_energy": "V 88%"}, {"frequency_cm-1": 157, "symmetry": "Ag", "relative_intensity": null, "raman_active": true, "kinetic_energy": "O 97%"}, {"frequency_cm-1": 161, "symmetry": "Bu (⊥ b)", "relative_intensity": 8, "raman_active": false, "kinetic_energy": "O 54%, Ba 35%"}, {"frequency_cm-1": 214, "symmetry": "Au (∥ b)", "relative_intensity": 69, "raman_active": false, "kinetic_energy": "O 69%, V 30%"}, {"frequency_cm-1": 218, "symmetry": "Bg", "relative_intensity": null, "raman_active": true, "kinetic_energy": "O 88%"}, {"frequency_cm-1": 244, "symmetry": "Ag", "relative_intensity": null, "raman_active": true, "kinetic_energy": "O 64%, V 36%"}, {"frequency_cm-1": 276, "symmetry": "Au (∥ b)", "relative_intensity": 76, "raman_active": false, "kinetic_energy": "O 91%"}, {"frequency_cm-1": 303, "symmetry": "Ag", "relative_intensity": null, "raman_active": true, "kinetic_energy": "O 72%, V 28%"}, {"frequency_cm-1": 324, "symmetry": "Bg", "relative_intensity": null, "raman_active": true, "kinetic_energy": "O 100%"}, {"frequency_cm-1": 348, "symmetry": "Bu (⊥ b)", "relative_intensity": 2, "raman_active": false, "kinetic_energy": "O 93%"}, {"frequency_cm-1": 387, "symmetry": "Bu (⊥ b)", "relative_intensity": 0, "raman_active": false, "kinetic_energy": "O 84%, V 16%"}, {"frequency_cm-1": 426, "symmetry": "Au (∥ b)", "relative_intensity": 63, "raman_active": false, "kinetic_energy": "O 98%"}, {"frequency_cm-1": 432, "symmetry": "Ag", "relative_intensity": null, "raman_active": true, "kinetic_energy": "O 59%, V 41%"}, {"frequency_cm-1": 569, "symmetry": "Ag", "relative_intensity": null, "raman_active": true, "kinetic_energy": "O 97%"}, {"frequency_cm-1": 626, "symmetry": "Bu (⊥ b)", "relative_intensity": 33, "raman_active": false, "kinetic_energy": "O 71%, V 29%"}, {"frequency_cm-1": 668, "symmetry": "Bg", "relative_intensity": null, "raman_active": true, "kinetic_energy": "O 100%"}, {"frequency_cm-1": 836, "symmetry": "Bu (⊥ b)", "relative_intensity": 100, "raman_active": false, "kinetic_energy": "O 76%, V 24%", "motion": "stretches V–O"}, {"frequency_cm-1": 894, "symmetry": "Ag", "relative_intensity": null, "raman_active": true, "kinetic_energy": "O 69%, V 31%", "motion": "stretches V–O"}, {"frequency_cm-1": 955, "symmetry": "Bu (⊥ b)", "relative_intensity": 75, "raman_active": false, "kinetic_energy": "O 74%, V 26%", "motion": "stretches V–O"}, {"frequency_cm-1": 998, "symmetry": "Ag", "relative_intensity": null, "raman_active": true, "kinetic_energy": "O 78%, V 22%", "motion": "stretches V–O"}]}, "ground_state": {"method": "r²SCAN", "program": "dft", "energy_above_hull_meV_per_atom": 72, "magnetic_order": "none"}, "notes_on_the_results": {"notes": ["The Born charges, as means over directions and each element's atoms, are 3.11 for Ba, 4.21 for V and −1.92 for O. A line's dipole needn't follow from the mean Born charges, since their principal values run from 3.22 to 5.63 for V and from −4.54 to −0.41 for O.", "The remaining notes are on the crystal's structure and ground state.", "The crystal lies 72 meV per atom above another structure of this formula, one from the Materials Project in space group C222."]}, "run_times": {"this_property": ["r²SCAN DFPT Γ-point phonons, permittivity and Born charges with their ground state (9 atoms, 60 k-points, further k-points of its own for the field's response): 16 s on 16 vCPUs (AMD EPYC)."]}}